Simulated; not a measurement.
{"formula": "Cs2VO4H", "space_group": "Cmc2_1", "property": "effective masses", "method": {"name": "r²SCAN without spin–orbit coupling or phonons, as the bare bands' conductivity masses, averaged over each edge's carriers at 300 K", "program": "The DFT code and BoltzTraP2 26.3.1"}, "notes": ["A carrier's mass is the harmonic mean over directions.", "The distance to the next band is the least at one k-point, among the states within 0.1 eV of the edge.", "Coordinates of k are in the reciprocal axes of the conventional cell.", "The remaining notes are on the crystal's structure and ground state.", "In a chromate or an alkali metal's vanadate, the gap in r²SCAN can be too wide, as four were by 15 to 23% in our tests."], "caution": "Some of these results are doubtful; see the notes after them.", "structure": {"cell": {"a": 5.188, "b": 13.027, "c": 10.182}, "sites": [["Cs", "4a", 0, 0.0781, 0], ["Cs", "4a", 0, 0.3652, 0.1615], ["V", "4a", 0, 0.3419, 0.7923], ["O", "4a", 0, 0.2146, 0.7648], ["O", "4a", 0, 0.4052, 0.6481], ["O", "8b", 0.2302, 0.1244, 0.3856], ["H", "4a", 0, 0.1299, 0.3808]], "relaxed_in": "r²SCAN", "starting_structure": "a calculated one from the Alexandria database"}, "values": {"electron_mass_mₑ": 3.6, "electron_masses_by_direction_mₑ": {"along a": 1.5, "along c": 12, "along b": 13}, "electron_density_of_states_mass_mₑ": 5.7, "effective_density_of_conduction_states_at_300_K_per_cm3": 3.4e+20, "conduction_bottom_at": "near k = (0, 0.67, 0)", "distance_to_the_next_conduction_band_eV": 0.0, "hole_mass_mₑ": 8.4, "hole_masses_by_direction_mₑ": {"along a": 4.0, "along c": 14, "along b": 26}, "hole_density_of_states_mass_mₑ": 13, "effective_density_of_valence_states_at_300_K_per_cm3": 1.1e+21, "valence_top_at": "near k = (0, 0.67, 0)", "distance_to_the_next_valence_band_eV": 0.0}, "ground_state": {"method": "r²SCAN", "program": "dft", "energy_above_hull_meV_per_atom": 69, "magnetic_order": "none"}, "notes_on_the_results": {"notes": ["HSE06 puts the conduction bottom at zone-boundary point k = (0, 1, 0), so the electrons' masses may differ from these.", "HSE06 puts the valence top at zone-boundary point k = (0, 1, 0), so the holes' masses may differ from these."], "on_the_method": {"known_error": "We have no test on bands as narrow as its electrons' and holes', whose masses depend strongly on the functional, and whose real carriers often hop as small polarons."}}, "run_times": {"this_property": ["r²SCAN single point with band energies, 5 runs (16 atoms, 45 k-points): from 10 s (bands at 186 k-points) to 16 s (bands at 320 k-points) on 16 vCPUs, summing to 64 s.", "r²SCAN single point with band energies (16 atoms, 45 k-points, bands at 2 k-points): 18 s on 4 vCPUs (Intel Xeon).", "BoltzTraP2, band interpolation and Boltzmann transport (16 atoms, 10 bands, 446 irreducible k-points): 5 s on 4 vCPUs (AMD EPYC).", "Together these used 19 vCPU-minutes."]}}